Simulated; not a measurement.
{"formula": "La2Ni2Sn3", "space_group": "Cmcm", "property": "Mössbauer parameters", "of": {"nucleus": "119Sn"}, "method": {"name": "r²SCAN", "program": "dft", "known_error": "In our tests its isomer shifts missed 27 measured ones by 0.12 mm/s on average, and its splittings were typically a quarter off, and too large for tin(II)."}, "notes": ["The parameters are for atoms at rest. Velocities are for the γ ray of 23.87 keV. The splitting has the sign of eQVzz, for the excited level's tabulated quadrupole moment Q of −132 mb (Stone, IAEA, INDC(NDS)-0833, 2021). A site's number counts its element's sites in the structure's order.", "The isomer shift is against CaSnO₃ or SnO₂, from the density at the nucleus by a straight line that is fitted to the measured shifts of 27 sites. How well it ranks similar crystals hasn't been tested.", "Spin–orbit coupling is left out, which can move the gradients at and beside Sn. In our tests it moved some heavy elements' by next to nothing, and Bi's in Bi₂Se₃ by over half.", "Where the asymmetry is near 1, the signs and Vzz's axis say little."], "structure": {"cell": {"a": 4.613, "b": 19.651, "c": 7.24}, "sites": [["La", "4c", 0, 0.0447, 0.25], ["La", "4c", 0, 0.8341, 0.25], ["Ni", "8f", 0, 0.2958, 0.5567], ["Sn", "4c", 0, 0.2179, 0.25], ["Sn", "8f", 0, 0.4271, 0.0513]], "relaxed_in": "r²SCAN", "starting_structure": "a calculated one from the Alexandria database"}, "values": {"sites": {"Sn1": {"isomer_shift_mm_per_s": 1.67, "quadrupole_splitting_mm_per_s": 0.75, "Vzz_1e21_V_per_m2": -8.17, "asymmetry": 0.82, "Vzz_axis": "along a"}, "Sn2": {"isomer_shift_mm_per_s": 2.0, "quadrupole_splitting_mm_per_s": 1.3, "Vzz_1e21_V_per_m2": -15.5, "asymmetry": 0.25, "Vzz_axis": "along a"}}, "mean_isomer_shift_mm_per_s": 1.89}, "ground_state": {"method": "r²SCAN", "program": "dft", "energy_above_hull_meV_per_atom": 92, "magnetic_order": "none"}, "notes_on_the_results": {"notes": ["By Löwdin's projections, Sn1's valence shell holds 1.42 s and 3.09 p electrons, of which the p orbital along the axis of Vzz holds 1.09 electrons, and the two across it 1.00 each on average; Sn2's valence shell holds 1.37 s and 2.87 p electrons, of which the p orbital along the axis of Vzz holds 1.09 electrons, and the two across it 0.89 each on average. These counts move charge from anions to cations, so they compare only between sites with like neighbours, and to about 0.03 electron. In our tests an imbalance of under 0.2 electron followed the gradient poorly. In a few test crystals an s electron was worth about +3.6 mm/s of shift, and a p electron −0.4."]}, "run_times": {"this_property": ["r²SCAN single point with electric field gradients, 2 runs (14 atoms): 20 s (288 k-points) and 67 s (756 k-points) on 16 vCPUs (Intel Xeon).", "r²SCAN single point (14 atoms, 288 k-points): 25 s on 16 vCPUs (Intel Xeon).", "Together these used 30 vCPU-minutes."]}}